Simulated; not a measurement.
{"formula": "Er2(SO4)3", "space_group": "Pbcn", "property": "orbital make-up of the electronic states", "method": {"name": "r²SCAN, with Löwdin's projections of the states", "program": "our DFT code", "known_error": "In our tests on 61 crystals, our DFT code and VASP agreed within 0.05 eV on a centre and 1 point on a share nine times in ten, but another choice of orbitals often changes a share by 10 to 60% of itself, and typically moves a centre by 0.1 eV, or by 0.3 for an early metal's d and 0.7 for a metal's p."}, "notes": ["Our DFT code projects the states on free atoms' orbitals, made orthogonal by Löwdin's method, and our own script averages over energy, so counts and shares are approximate.", "A shell's centre is the mean energy of the middle 80% of its filled states, over all its element's atoms, and its marks are the means around their 10% and 90% points. Its count includes its share of the bonds, so a formally empty shell has one too.", "What a shell has below the lowest energy that is counted, as in the 2s bands of N, O and F, is left out, so its count can be short.", "Energies are from the valence-band top, and states are counted down to −12 eV. A shell may have gaps between its marks, so its centre is a mean and needn't be a level. Weight in a distant band can pull a mark far out, and the centre too.", "The shares of the highest filled and the lowest empty state are means over any states that are degenerate with them. Those within 0.3 eV can differ, since a flatter band nearby can outweigh that state.", "The rest of the states lies in shells that aren't named, such as most elements' outer s, or in no orbital, as between the atoms. At the lowest empty state it is so large that the named shells are a poor description. Most metals' empty p shells aren't projected on, so their neighbours' counts and shares take in part of that weight.", "The d shell of Er is wide enough to take in part of the neighbours' states, so its weight in the filled states can be too high.", "The remaining notes are on the crystal's structure and ground state.", "Er is calculated as trivalent, with its 4f electrons held in the core, so their moment and levels are left out. Its PAW file is pslibrary's, regenerated with an added f projector that was set by agreement with VASP.", "The gap in r²SCAN is usually too narrow, but the 4f levels that are left out, above all Pr's and Tb's, can really lie inside a wide gap, and make the real one narrower still."], "structure": {"cell": {"a": 12.711, "b": 9.167, "c": 9.251}, "sites": [["Er", "8d", 0.1178, 0.2506, 0.0372], ["S", "4c", 0, 0.5332, 0.25], ["S", "8d", 0.146, 0.1056, 0.3873], ["O", "8d", 0.0406, 0.1627, 0.4208], ["O", "8d", 0.0575, 0.3738, 0.8524], ["O", "8d", 0.076, 0.4411, 0.172], ["O", "8d", 0.1473, 0.0538, 0.9059], ["O", "8d", 0.1736, 0.1407, 0.2366], ["O", "8d", 0.2228, 0.1724, 0.4863]], "relaxed_in": "r²SCAN", "starting_structure": "a calculated one from the Materials Project"}, "values": {"filled_shells": {"Er 5d": {"electrons_per_atom": 1.2, "centre_eV": -4.13, "lower_mark_eV": -8.4, "upper_mark_eV": -0.7}, "S 3p": {"electrons_per_atom": 1.2, "centre_eV": -6.11, "lower_mark_eV": -6.7, "upper_mark_eV": -3.7}, "O 2p": {"electrons_per_atom": 4.9, "centre_eV": -2.7, "lower_mark_eV": -6.7, "upper_mark_eV": -0.3}}, "shares_within_0.3_eV_of_the_valence_band_top_percent": {"O 2p": 99, "the rest": 1}, "shares_within_0.3_eV_of_the_conduction_band_bottom_percent": {"Er 5d": 62, "S 3p": 10, "O 2p": 5, "the rest": 24}, "shares_of_the_highest_filled_state_percent": {"O 2p": 99, "the rest": 1}, "shares_of_the_lowest_empty_state_percent": {"Er 5d": 12, "O 2p": 2, "S 3p": 1, "the rest": 85}}, "ground_state": {"method": "r²SCAN", "program": "our DFT code", "energy_above_hull_meV_per_atom": 0, "magnetic_order_without_4f_moments": "none"}, "run_times": {"this_property": ["Our DFT code, r²SCAN single point with density of states (68 atoms, 3×3×3 k-mesh, 180-point k-mesh for the density of states): 4.0 min on 16 vCPUs (AMD EPYC)."]}}